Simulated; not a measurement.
{"material": "amorphous SiO₂/largely crystalline HfO₂ with an oxide layer of 50% P and 50% Zr", "family": "dipole layers between amorphous silica and largely crystalline hafnia", "design": {"dopant": "Zr", "codopant": "P", "share": 50}, "added_cations_1e14_per_cm2": {"P": 3.63, "Zr": 3.63}, "method": "Learned potentials made this structure. NEP89 quenched the two films, and PET-MAD relaxed them, and then, with every mass set to 25 u, melted the middle of the stack at 5000 K, held it at 3200 K for 4.5 ps, cooled it to 1400 K in 9 ps and then to 100 K, and relaxed it. r²SCAN at 500 eV (PAW, Γ point, dipole correction) then relaxed it for up to 12 steps, towards 0.12 eV/Å. Atoms tagged 0 stayed where the potentials put them, and those tagged 2 moved as one body. The undoped stacks' and crystalline oxides' values were calculated beforehand in the DFT code, with the same PAW files. A threshold shift is the vacuum step of a blank, which is the same stack with a layer of HfO₂, less this stack's. In trials with P alone, no chain of bonds joined the silica to the hafnia in 3 of 16 cells. The shift of such a cell is that of two separate faces with the oxide between them, and not of a bonded gate stack.", "check_against_measurements": "This method missed its check: for six elements, differences between mean shifts were 0.32 V off, where 0.25 was allowed and predicting no change gives 0.44. That supports a large change's direction, and not its size. The other quantities are unchecked. No measured shift was compared for P. No measured shift was compared for Zr.", "limits": "There is no silicon channel, gate metal or fixed charge, and the layer was put at the interface by hand. The potentials have no explicit long-range electrostatics. PET-MAD's energies favour large dipoles more than r²SCAN's do, so it probably exaggerates differences between layers. The slab's free faces can set its gap. The melt's height is fixed by an assumed volume for each oxide, which the added thickness mostly repeats.", "note": "This is one small glass. Its step scatters from glass to glass by 0.6 to 1.2 V, depending on the layer, so only the mean of many is a prediction. A state's shares are as the DFT code divides it among the atoms, and another division would give other shares.", "zero_of_the_shifts": "The blank only adds HfO₂ to HfO₂, which should shift nothing, yet its vacuum step lies 0.26 ± 0.05 V from that of the stack with no layer, for an unknown cause. So the zero of these shifts is unsure by about that much, and those from the blank were mostly more negative than the measured ones.", "threshold_shift_of_all_cells_V": {"mean": -0.347, "standard_error": 0.082, "cells": 127, "mean_from_the_stack_with_no_layer": -0.082}, "r2SCAN": {"vacuum_step_hafnia_less_silica_eV": 1.002, "slab_gap_eV": 3.251, "highest_filled_state_shares": {"O": 0.96, "Si": 0.0, "Hf": 0.04, "Zr": 0.0, "P": 0.0}, "lowest_empty_state_shares": {"O": 0.55, "Si": 0.18, "Hf": 0.01, "Zr": 0.26, "P": 0.01}, "threshold_shift_V": -2.34, "largest_force_left_eV_per_angstrom": 1.171, "dopants": {"P": {"effective_coordination_number": 3.95, "oxygen_bond_angstrom": 1.537, "share_of_its_oxygens_on_Si": 0.44, "share_of_its_oxygens_on_Hf": 0.25}, "Zr": {"effective_coordination_number": 5.37, "oxygen_bond_angstrom": 2.087, "share_of_its_oxygens_on_Si": 0.33, "share_of_its_oxygens_on_Hf": 0.48}}, "Si_O_Si_bridges": 39, "oxygens_on_one_Si": 18, "O_O_bonds": 0}, "structure_from_the_learned_potentials": {"cell_angstrom": [10.5, 10.5, 30.0], "elements": "O Si O O O O Si O O O Si O O O Si O O Si O Si O Si O O O Si O Si Si O Si Si O O O O Si O O O O O Si O O O O O Si Si Si Si O O O O O O O O Si O O Si Si Si O O Si O Si O Hf O O O Hf Hf Hf O O O Hf Hf O O O Hf Hf O O Hf O O O O Hf O O Hf Hf Hf O O O O O O Hf O Hf O O O O O Hf O Hf Hf O Hf O Hf O O O O O O Hf O Hf O O O O O Hf Hf O O O O O Zr O Zr O P O O O O O O P O O O O O Zr O O Zr P O P O", "tags": "10101111011001011011101010001011110111000010000100101010010000010110110022222221112212211212111112211222112221112121212121212121221122121211121111111111111111111111111111", "positions_angstrom": [[8.809, 3.49, 16.02], [9.276, 6.598, 9.029], [1.414, 10.394, 10.636], [2.996, 5.014, 5.312], [7.558, 2.327, 11.31], [9.105, 0.29, 10.822], [8.846, 7.168, 11.773], [7.892, 9.895, 13.501], [1.563, 6.036, 7.043], [8.774, 6.162, 10.507], [6.932, 9.443, 12.29], [9.256, 2.443, 7.597], [2.486, 1.594, 9.037], [7.084, 0.175, 16.151], [8.118, 1.306, 7.486], [6.784, 1.629, 13.859], [3.638, 5.498, 12.19], [5.619, 5.34, 8.583], [3.9, 1.158, 11.11], [3.008, 10.44, 10.487], [7.66, 3.98, 13.217], [3.418, 9.474, 7.566], [2.786, 2.702, 12.911], [8.483, 7.932, 8.511], [2.223, 1.146, 15.601], [4.455, 5.193, 6.015], [5.246, 6.572, 5.653], [1.819, 4.564, 6.38], [3.057, 0.782, 16.96], [4.248, 5.209, 7.673], [3.848, 2.674, 11.646], [1.721, 2.868, 9.862], [1.417, 6.371, 13.525], [7.525, 8.105, 11.668], [0.328, 7.123, 8.976], [6.205, 5.978, 12.701], [7.704, 0.532, 14.69], [10.16, 8.046, 11.661], [0.644, 3.569, 8.884], [4.739, 2.2, 7.729], [10.146, 8.079, 6.602], [4.772, 8.794, 6.991], [7.421, 5.497, 13.694], [6.522, 4.073, 8.064], [7.016, 1.912, 6.452], [3.622, 9.763, 9.169], [6.17, 6.789, 8.111], [6.572, 10.457, 11.098], [5.922, 2.996, 6.973], [5.887, 7.631, 6.738], [7.689, 0.97, 10.453], [8.675, 8.676, 7.085], [5.477, 9.2, 13.035], [8.685, 10.321, 7.134], [3.092, 3.552, 10.463], [0.257, 4.085, 6.277], [2.465, 3.141, 6.901], [8.77, 6.402, 13.236], [2.119, 8.528, 7.419], [7.323, 1.287, 8.9], [10.026, 3.853, 7.73], [3.101, 0.407, 6.833], [5.366, 3.873, 5.713], [5.074, 5.95, 11.58], [0.922, 7.451, 7.482], [6.813, 2.739, 12.677], [5.274, 3.15, 12.219], [9.201, 5.213, 8.13], [2.97, 6.164, 13.524], [5.432, 5.283, 10.18], [3.167, 1.871, 7.581], [7.318, 8.254, 6.248], [9.569, 2.578, 23.158], [8.214, 9.581, 24.619], [2.964, 6.077, 24.628], [8.214, 6.077, 24.62], [9.582, 6.076, 23.151], [6.913, 4.325, 24.258], [9.582, 9.579, 23.15], [9.213, 6.012, 21.008], [1.909, 10.3, 17.643], [6.737, 6.47, 20.417], [1.667, 7.827, 24.258], [6.919, 7.828, 24.25], [9.286, 2.716, 21.082], [8.156, 0.841, 22.668], [5.764, 2.58, 24.686], [8.639, 1.668, 17.135], [5.801, 9.733, 17.799], [2.906, 4.32, 22.677], [3.336, 6.38, 17.046], [1.66, 0.829, 24.265], [9.212, 1.026, 15.075], [0.094, 9.232, 13.958], [6.787, 2.532, 17.423], [1.43, 8.254, 19.03], [2.956, 4.269, 20.613], [0.512, 2.578, 24.688], [5.435, 4.325, 22.874], [5.267, 2.749, 19.006], [0.14, 7.288, 14.837], [4.33, 6.078, 23.156], [0.186, 4.325, 22.875], [5.774, 6.083, 24.678], [4.587, 8.181, 18.605], [8.794, 0.928, 19.059], [2.918, 7.83, 22.674], [5.434, 0.832, 22.874], [4.318, 2.579, 23.165], [9.552, 9.486, 20.93], [0.13, 9.837, 19.128], [9.897, 10.31, 17.202], [5.775, 9.576, 24.68], [6.4, 4.63, 18.889], [5.445, 7.829, 22.862], [6.974, 8.152, 17.377], [6.913, 0.83, 24.257], [6.734, 2.65, 20.527], [4.329, 9.579, 23.158], [2.705, 8.325, 17.624], [2.956, 2.58, 24.646], [5.088, 6.251, 19.361], [8.157, 4.319, 22.669], [7.547, 0.767, 20.589], [0.523, 6.081, 24.682], [8.318, 6.103, 17.66], [2.963, 9.581, 24.63], [3.997, 4.52, 18.951], [0.186, 0.832, 22.875], [2.905, 0.841, 22.679], [0.001, 2.628, 19.476], [1.202, 4.078, 19.867], [1.661, 4.325, 24.264], [8.206, 2.58, 24.637], [0.872, 2.625, 11.284], [0.197, 7.828, 22.865], [0.153, 5.646, 15.926], [8.169, 7.83, 22.664], [8.241, 7.837, 20.608], [7.969, 4.394, 20.433], [1.439, 8.363, 15.931], [0.522, 9.575, 24.681], [9.094, 7.92, 16.069], [4.112, 2.691, 20.85], [5.92, 0.684, 19.089], [0.59, 10.38, 15.641], [6.921, 9.356, 20.486], [0.016, 9.975, 11.974], [4.784, 7.564, 11.27], [1.249, 2.452, 12.823], [0.889, 1.023, 13.166], [3.258, 9.385, 11.81], [5.008, 4.53, 16.564], [0.155, 2.369, 17.35], [4.023, 6.032, 20.993], [2.445, 4.084, 16.407], [4.281, 8.479, 12.408], [7.114, 5.657, 15.213], [8.839, 3.72, 18.745], [9.087, 8.195, 18.649], [3.664, 7.695, 13.56], [3.659, 5.417, 14.751], [7.253, 4.474, 16.933], [0.571, 3.417, 13.76], [0.922, 0.936, 19.859], [0.393, 3.754, 15.876], [3.614, 5.052, 16.299], [3.795, 1.875, 17.823], [8.408, 7.587, 17.388], [4.128, 9.985, 16.712]]}, "structure_after_r2SCAN": {"cell_angstrom": [10.5, 10.5, 30.0], "elements": "O Si O O O O Si O O O Si O O O Si O O Si O Si O Si O O O Si O Si Si O Si Si O O O O Si O O O O O Si O O O O O Si Si Si Si O O O O O O O O Si O O Si Si Si O O Si O Si O Hf O O O Hf Hf Hf O O O Hf Hf O O O Hf Hf O O Hf O O O O Hf O O Hf Hf Hf O O O O O O Hf O Hf O O O O O Hf O Hf Hf O Hf O Hf O O O O O O Hf O Hf O O O O O Hf Hf O O O O O Zr O Zr O P O O O O O O P O O O O O Zr O O Zr P O P O", "tags": "10101111011001011011101010001011110111000010000100101010010000010110110022222221112212211212111112211222112221112121212121212121221122121211121111111111111111111111111111", "positions_angstrom": [[8.432, 3.378, 15.977], [9.276, 6.598, 9.029], [1.371, 10.36, 10.583], [2.996, 5.014, 5.312], [7.572, 2.587, 11.012], [9.12, 0.443, 10.841], [8.737, 7.249, 11.72], [8.028, 9.971, 13.252], [1.563, 6.036, 7.043], [8.74, 6.174, 10.495], [6.91, 9.511, 12.173], [9.256, 2.443, 7.597], [2.486, 1.594, 9.037], [7.136, 0.5, 15.672], [8.118, 1.306, 7.486], [6.988, 1.762, 13.446], [3.504, 5.582, 12.196], [5.619, 5.34, 8.583], [3.854, 1.223, 11.078], [2.966, 10.476, 10.474], [7.69, 4.203, 12.964], [3.418, 9.474, 7.566], [2.813, 2.813, 12.877], [8.483, 7.932, 8.511], [2.163, 0.969, 15.603], [4.455, 5.193, 6.015], [5.246, 6.572, 5.653], [1.819, 4.564, 6.38], [2.826, 0.69, 17.075], [4.248, 5.209, 7.673], [3.847, 2.746, 11.595], [1.727, 2.884, 9.858], [1.278, 6.459, 13.572], [7.418, 8.169, 11.474], [0.328, 7.123, 8.976], [6.058, 6.102, 12.686], [7.911, 0.746, 14.319], [10.054, 8.116, 11.574], [0.644, 3.569, 8.884], [4.739, 2.2, 7.729], [10.146, 8.079, 6.602], [4.772, 8.794, 6.991], [7.281, 5.602, 13.662], [6.522, 4.073, 8.064], [7.016, 1.912, 6.452], [3.622, 9.763, 9.169], [6.17, 6.789, 8.111], [6.549, 10.617, 11.066], [5.922, 2.996, 6.973], [5.887, 7.631, 6.738], [7.71, 1.083, 10.444], [8.675, 8.676, 7.085], [5.493, 9.219, 12.985], [8.685, 10.321, 7.134], [3.096, 3.607, 10.389], [0.257, 4.085, 6.277], [2.465, 3.141, 6.901], [8.591, 6.6, 13.239], [2.119, 8.528, 7.419], [7.323, 1.287, 8.9], [10.026, 3.853, 7.73], [3.101, 0.407, 6.833], [5.366, 3.873, 5.713], [4.936, 6.019, 11.566], [0.922, 7.451, 7.482], [6.873, 2.961, 12.406], [5.281, 3.275, 12.076], [9.201, 5.213, 8.13], [2.835, 6.261, 13.543], [5.357, 5.341, 10.168], [3.167, 1.871, 7.581], [7.318, 8.254, 6.248], [9.126, 2.575, 23.159], [7.771, 9.579, 24.62], [2.521, 6.075, 24.63], [7.771, 6.075, 24.621], [9.139, 6.074, 23.153], [6.47, 4.323, 24.259], [9.139, 9.576, 23.151], [8.872, 6.012, 20.994], [1.544, 10.304, 17.663], [6.402, 6.417, 20.419], [1.224, 7.825, 24.26], [6.476, 7.826, 24.251], [8.828, 2.617, 21.029], [7.713, 0.839, 22.67], [5.321, 2.577, 24.688], [8.263, 1.555, 17.011], [5.372, 9.511, 18.584], [2.463, 4.318, 22.679], [3.115, 6.384, 17.116], [1.216, 0.827, 24.267], [9.426, 1.16, 14.763], [0.054, 9.209, 13.937], [6.475, 2.46, 17.525], [1.033, 8.308, 19.104], [2.496, 4.226, 20.644], [0.069, 2.575, 24.689], [4.992, 4.323, 22.875], [4.859, 2.748, 19.068], [-0.102, 7.271, 14.879], [3.887, 6.076, 23.157], [-0.257, 4.323, 22.876], [5.331, 6.08, 24.679], [4.106, 8.02, 18.979], [8.385, 0.944, 18.98], [2.475, 7.828, 22.675], [4.991, 0.829, 22.875], [3.875, 2.577, 23.166], [9.088, 9.519, 20.916], [-0.278, 9.893, 19.107], [9.576, 10.314, 17.107], [5.332, 9.574, 24.681], [5.992, 4.56, 18.921], [5.002, 7.827, 22.863], [6.713, 8.706, 17.253], [6.47, 0.828, 24.258], [6.361, 2.725, 20.6], [3.886, 9.577, 23.159], [2.349, 8.304, 17.747], [2.512, 2.578, 24.648], [4.671, 6.101, 19.427], [7.714, 4.316, 22.671], [7.225, 0.914, 20.616], [0.08, 6.079, 24.684], [7.489, 6.354, 17.625], [2.52, 9.578, 24.631], [3.536, 4.47, 18.968], [-0.257, 0.83, 22.876], [2.462, 0.839, 22.68], [-0.43, 2.681, 19.409], [0.732, 4.115, 19.885], [1.218, 4.322, 24.266], [7.763, 2.577, 24.639], [0.9, 2.644, 11.261], [-0.246, 7.826, 22.866], [-0.304, 5.551, 15.814], [7.726, 7.828, 22.666], [7.946, 7.768, 20.615], [7.544, 4.443, 20.438], [1.151, 8.27, 16.049], [0.079, 9.573, 24.682], [8.778, 7.915, 16.025], [3.684, 2.689, 20.876], [5.422, 0.781, 19.448], [0.445, 10.369, 15.655], [6.552, 9.276, 20.227], [-0.016, 10.004, 12.009], [4.655, 7.626, 11.222], [1.295, 2.457, 12.803], [1.066, 0.998, 13.079], [3.242, 9.503, 11.84], [4.692, 4.466, 16.596], [-0.154, 2.376, 17.313], [3.616, 5.952, 21.031], [2.114, 4.177, 16.283], [4.244, 8.539, 12.403], [6.885, 5.539, 15.163], [8.484, 3.94, 18.722], [8.761, 8.197, 18.61], [3.578, 7.784, 13.539], [3.517, 5.546, 14.788], [6.95, 4.406, 16.989], [0.524, 3.382, 13.69], [0.492, 0.991, 19.826], [0.051, 3.669, 15.798], [3.342, 5.08, 16.3], [3.426, 1.892, 17.883], [7.98, 7.782, 17.325], [3.86, 9.869, 17.138]]}, "run_times": ["melt and quench of 2 cells with the learned potential PET-MAD, 64 runs (170 atoms): 2,089 to 5,265 s each on 4 vCPUs (AMD EPYC, Intel Xeon).", "r²SCAN relaxation, 128 runs (170 atoms): 126 to 1,198 s each on 16 vCPUs (AMD EPYC, Intel Xeon).", "HSE06 single point, 4 runs (170 atoms): 763 to 935 s each on 16 vCPUs (Intel Xeon)."]}